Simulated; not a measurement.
{"formula": "Sr2Zr3O8", "space_group": "C2/m", "property": "lattice thermal conductivity", "of": {"temperature_K": 600}, "method": {"name": "the phonons' Boltzmann equation with three-phonon, four-phonon and isotope scattering, and wave-like tunnelling between branches, on forces from r²SCAN", "program": "The DFT code, phono3py 4.13 and FourPhonon 1.3, with our own scripts for the force constants", "known_error": "In our test of r²SCAN near 300 K on 7 crystals with such strongly damped phonons, it was typically a factor of 1.4 from the measured value, and mostly too low."}, "notes": ["The crystal is taken as perfectly ordered, and any mixing of its elements on one kind of site, as in a solid solution, would usually lower the conductivity, and greatly if their masses differ widely.", "The conductivity is a mean over directions, for the perfect lattice as it is at 0 K, whether or not that survives to this temperature.", "The force constants were fitted to the forces in 108 randomly displaced supercells, with Born charges found by perturbation theory with r²SCAN.", "The strongest bonds set the cubic forces' share, which says little of a loosely held atom.", "The carriers' medians are weighted by the heat that each mode carries, and that of the free path needn't be the product of the other two. These medians follow whichever modes still carry the heat, so more scattering can raise them.", "Branches are counted from the lowest at each wavevector.", "The phonons' mesh has 630 wavevectors, and a listed mode's share of the heat is that of all its equivalent wavevectors together. The modes nearest Γ also stand for the longer waves that the mesh misses, so their shares, and those of the lowest frequencies, depend on the mesh.", "Tunnelling between branches is in the conductivity, and is left out of the shares of the heat and of the medians.", "The grains' walls are taken to scatter every phonon. The values by axis within one grain have the bulk crystal's tunnelling.", "An element's sites are numbered in the order in which the structure lists them.", "Wavevectors q are in the reciprocal axes of the conventional cell.", "The remaining notes are on the crystal's structure and ground state.", "The gap in r²SCAN is typically 20 to 30% too narrow, by our tests."], "caution": "Some of these results are doubtful; see the notes after them.", "structure": {"cell": {"a": 11.857, "b": 6.581, "c": 5.492, "beta": 110.93}, "sites": [["Sr", "4i", 0.2801, 0, 0.842], ["Zr", "2a", 0, 0, 0], ["Zr", "4h", 0, 0.2631, 0.5], ["O", "4i", 0.0966, 0, 0.4079], ["O", "4i", 0.3972, 0, 0.5465], ["O", "8j", 0.1037, 0.2163, 0.8916]], "relaxed_in": "r²SCAN", "starting_structure": "a guess, made by putting other elements into a structure that a learned potential had relaxed, and scaling its cell"}, "values": {"conductivity_W_per_m_K": 3.3, "conductivity_by_axis_W_per_m_K": {"a": 2.7, "b": 3.5, "c": 3.9}, "principal_conductivities_W_per_m_K": [2.5, 3.5, 3.9], "isotopically_pure_conductivity_W_per_m_K": 3.3, "conductivity_in_100_nm_grains_W_per_m_K": 2.5, "conductivity_by_axis_within_one_100_nm_grain_W_per_m_K": {"a": 2.0, "b": 2.8, "c": 3.0}, "frequency_below_which_heat_is_carried_in_100_nm_grains_cm-1": {"50%": 67, "90%": 220}, "percent_of_heat_by_the_lowest_three_branches_in_100_nm_grains": 74, "lattice_thermal_diffusivity_mm2_per_s": 1.3, "isochoric_heat_capacity_MJ_per_m3_K": 2.52, "heat_carriers": {"median_free_path_nm": 23, "median_speed_km_per_s": 3.0, "median_lifetime_ps": 7.0, "percent_of_heat_capacity_that_carries_half_the_heat": 0.59}, "frequency_below_which_heat_is_carried_cm-1": {"50%": 57, "90%": 169}, "percent_of_heat_by_frequency_cm-1": {"0 to 50": 43, "50 to 100": 37, "100 to 150": 8, "150 to 200": 4, "200 to 250": 1, "250 to 300": 2, "over 300": 5}, "percent_of_heat_by_branch": {"1": 25, "2": 30, "3": 25, "4": 2, "5": 2, "6": 1, "7 to 39": 14}, "modes_that_carry_the_most_heat": [{"branch": 3, "at": "q = (1/5, 0, 0)", "equivalent_wavevectors": 2, "frequency_cm-1": 34, "speed_km_per_s": 5.5, "lifetime_ps": 30, "percent_of_heat": 3.2}, {"branch": 3, "at": "q = (0, 0, 1/9)", "equivalent_wavevectors": 2, "frequency_cm-1": 46, "speed_km_per_s": 6.3, "lifetime_ps": 16, "percent_of_heat": 2.7}, {"branch": 1, "at": "q = (1/5, 0, −1/9)", "equivalent_wavevectors": 2, "frequency_cm-1": 21, "speed_km_per_s": 3.0, "lifetime_ps": 66, "percent_of_heat": 2.6}, {"branch": 3, "at": "q = (0, 1/7, 0)", "equivalent_wavevectors": 2, "frequency_cm-1": 49, "speed_km_per_s": 6.4, "lifetime_ps": 12, "percent_of_heat": 2.4}, {"branch": 3, "at": "q = (1/5, 0, −1/9)", "equivalent_wavevectors": 2, "frequency_cm-1": 50, "speed_km_per_s": 6.5, "lifetime_ps": 13, "percent_of_heat": 2.3}, {"branch": 3, "at": "q = (1/5, 1/7, 0)", "equivalent_wavevectors": 4, "frequency_cm-1": 56, "speed_km_per_s": 6.1, "lifetime_ps": 8.2, "percent_of_heat": 2.2}, {"branch": 2, "at": "q = (1/5, 1/7, 0)", "equivalent_wavevectors": 4, "frequency_cm-1": 33, "speed_km_per_s": 3.5, "lifetime_ps": 23, "percent_of_heat": 2.1}, {"branch": 3, "at": "q = (1/5, 1/7, −1/9)", "equivalent_wavevectors": 4, "frequency_cm-1": 65, "speed_km_per_s": 5.8, "lifetime_ps": 8.4, "percent_of_heat": 2.1}], "heat_capacity_weighted_anharmonic_linewidth_percent_of_frequency": 4.8, "cubic_forces_at_classical_thermal_displacements_percent_of_harmonic": 21, "four_phonon_percent_of_heat_carrying_phonons_scattering": 8, "tunnelling_percent_of_conductivity": 15}, "ground_state": {"method": "r²SCAN", "program": "dft", "energy_above_hull_meV_per_atom": 62, "magnetic_order": "none"}, "notes_on_the_results": {"notes": ["The direction of the lowest principal value lies 5° from the normal to b and c.", "The conductivity would be 7% higher without four-phonon scattering, and unchanged in the relaxation-time approximation.", "Our own correction for the longest sound waves, which phono3py's mesh samples poorly, gives 13% of the conductivity.", "Tunnelling isn't calculated again for the mean values without four-phonon scattering, with one isotope of each element and in grains, but is held at 0.50 W/(m K).", "By the fitted force constants, the lowest optical mode at Γ is 106 cm⁻¹, with 59% of its kinetic energy on Zr (59% on Zr2) and 37% on Sr; and the lowest mode of the waves that double the cell, at q = (1/2, 1/2, 1/2), is 61 cm⁻¹, with 46% of its kinetic energy on Zr (23% on Zr2 and 23% on Zr1), 33% on Sr and 21% on O (10% on O2).", "At 600 K its phonons are strongly damped. Heat then also shifts their frequencies, which is left out, and can change the value by a third or more.", "A separate calculation of its harmonic spectrum, by frozen waves, found no imaginary mode at its own wavevectors."]}, "run_times": {"this_property": ["Drawing of randomly displaced supercells: 1 s on 4 vCPUs (AMD EPYC).", "r²SCAN single point, 40 runs: from 12 s (39 atoms, 4 k-points) to 32 s (52 atoms, 4 k-points) on 4 vCPUs (AMD EPYC), summing to 13 min.", "r²SCAN single point, 72 runs: from 7 s (39 atoms, 12 k-points) to 22 s (65 atoms, 12 k-points) on 16 vCPUs (AMD EPYC), summing to 15 min.", "r²SCAN DFPT permittivity and Born charges with their ground state (13 atoms, 48 k-points, further k-points of its own for the field's response): 11 s on 16 vCPUs (AMD EPYC).", "phono3py and FourPhonon, phonon Boltzmann transport with three-phonon scattering and randomly sampled four-phonon processes, after a fit of force constants to given forces (13 atoms, 630 three-phonon q-points): 6.7 min on 16 vCPUs (AMD EPYC).", "Together these used 6.8 vCPU-hours."]}}